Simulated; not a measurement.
{"material": "amorphous Si₄₃Al₃₄B₂₃ oxide", "family": "silicate glasses and oxynitrides", "design": {"base": "Si", "second": "Al", "second_percent": 34, "third": "B", "third_percent": 23, "fourth": null, "fourth_percent": 0, "nitrogen": 0}, "nominal_atomic_percent": {"Al": 12.52, "B": 8.47, "O": 63.17, "Si": 15.84}, "method": "One cell of this glass, which learned potentials quenched from the melt and DFT then relaxed. One cell's values scatter about the glass's. Springs kept the hot anions from pairing. So fast a quench leaves more disorder than a real glass has, and the composition may really crystallise or unmix. VASP then calculated the cells in r²SCAN+rVV10 at one k-point, without spin. A cell counts as relaxed if no force is over 0.15 eV/Å. A learned potential proposes how the ions follow a strain or a field, and directions in which it slides are pinned. That can leave one cell's modulus a fifth too high. The moduli are Voigt's averages, an upper bound. Neighbours are counted within 1.32 times the cation's usual distance to its three nearest anions, and their means are over the cations. The mean bond length averages each kind of bond's median. The formation energy is from the elements' crystals and molecules, whose runs had their own cutoff and k-meshes, with no correction. The electrons' responses are plain r²SCAN's. The spectrum is of independent electrons on a finer mesh, with the empty bands raised by HSE06's shift. Tauc's line is fitted where α is 30,000 to 200,000 per cm, and no gap is given where it ends well below the cells' lowest transitions. The index is at 633 nm, from ε∞ in a finite field, with that spectrum's dispersion.", "check_against_measurements": {"summary": "Against measurements on dense films and bulk glasses of oxides and oxynitrides, this method's mean error, and its root-mean-square error in a change, were: density 1% low and 5% (45 cases); Young's modulus 18% low and 21% (29 cases); index 1% high and 3% (34 cases); dielectric constant κ 3% low and 37% (76 cases); Tauc gap 13% low and 23% (31 cases, and 1 with no value). Over amorphous materials of all sorts, they were 1% high and 2% for 50 bond lengths, and 1% high and 13% for 53 coordination numbers. No formation energy or thermal conductivity was compared.", "properties": {"density": {"bar": "met", "least_change_taken_as_resolved": "12%"}, "Young's modulus": {"bar": "missed, with an error in a change of 21% (23% among films), against a bar of 11% and 64% for predicting no change", "least_change_taken_as_resolved": "26%"}, "refractive index": {"bar": "missed, with an error in a change of 4.1% among films, against a bar of 3.5% and 19% for predicting no change", "least_change_taken_as_resolved": "7%"}, "dielectric constant κ": {"bar": "missed, with an error in a change of 37% (45% among films), against a bar of 15% and 90% for predicting no change", "least_change_taken_as_resolved": "57%"}, "Tauc gap": {"bar": "missed, with an error in a change of 23%, against a bar of 9% and 39% for predicting no change", "least_change_taken_as_resolved": "26%"}, "mean bond length": {"bar": "missed, with an error in a change of 2.7% among films, against a bar of 2% and 22% for predicting no change", "least_change_taken_as_resolved": "4%"}, "mean coordination number": {"bar": "missed, with an error in a change of 13% (15% among films), against a bar of 10% and 69% for predicting no change", "least_change_taken_as_resolved": "17%"}}}, "atoms_in_the_cell": {"Al": 13, "B": 9, "O": 65, "Si": 16}, "density_g_per_cm3": 2.341, "youngs_modulus_gpa": 75.962, "mean_coordination": 3.789, "mean_bond_length_angstrom": 1.612, "formation_energy_ev_per_atom": -2.924, "static_dielectric_constant": 4.651, "refractive_index": 1.515, "tauc_gap_ev": 7.023, "bulk_modulus_gpa": 53.756, "shear_modulus_gpa": 30.036, "electronic_dielectric_constant": 2.269, "hse06_gap_between_levels_at_gamma_ev": 6.155, "failures": [], "structure_from_the_learned_potential": {"cubic_cell_side_angstrom": 11.134, "positions_angstrom": {"Al": [[0.009, 1.37, 1.325], [6.793, 5.074, 4.412], [1.18, 6.333, 1.875], [0.826, 0.164, 4.419], [0.338, 9.455, 8.726], [7.889, 8.999, 2.544], [1.523, 3.806, 10.826], [4.612, 0.082, 8.218], [2.425, 7.2, 4.907], [10.923, 7.18, 6.506], [7.911, 10.8, 8.466], [8.56, 3.43, 3.36], [6.831, 3.399, 9.214]], "B": [[2.203, 7.981, 7.407], [1.392, 3.684, 2.416], [6.772, 1.531, 7.077], [10.526, 2.519, 5.121], [9.626, 11.089, 2.679], [8.574, 3.691, 0.517], [1.094, 8.773, 3.083], [0.17, 5.194, 8.725], [5.117, 9.043, 1.91]], "O": [[8.657, 3.074, 1.677], [6.056, 8.719, 2.98], [8.643, 5.036, 0.318], [2.338, 0.883, 4.668], [4.451, 8.028, 1.351], [6.824, 3.341, 3.916], [7.15, 2.65, 7.706], [9.399, 2.409, 4.43], [8.748, 10.334, 3.3], [0.029, 9.502, 10.416], [8.989, 0.227, 7.226], [4.521, 1.737, 1.107], [10.257, 6.877, 4.967], [1.186, 4.857, 9.49], [7.797, 9.108, 8.614], [0.106, 3.663, 5.226], [5.842, 7.102, 7.985], [2.468, 3.08, 6.093], [1.065, 9.601, 4.133], [7.859, 9.505, 0.877], [6.432, 7.831, 5.461], [0.412, 10.964, 7.874], [10.98, 1.288, 5.778], [4.499, 2.389, 4.764], [10.346, 2.191, 8.285], [3.851, 0.899, 6.887], [2.897, 2.896, 10.598], [6.917, 0.807, 0.766], [8.31, 6.978, 7.142], [2.186, 6.886, 0.589], [11.099, 2.678, 10.873], [0.627, 2.612, 2.345], [6.725, 1.382, 5.723], [8.557, 0.169, 9.997], [2.074, 4.057, 3.523], [3.962, 7.86, 4.478], [1.61, 7.469, 3.288], [10.278, 8.423, 7.76], [3.428, 7.412, 7.306], [10.704, 5.982, 2.467], [6.605, 5.3, 6.097], [0.017, 5.882, 7.63], [4.666, 9.51, 8.279], [5.772, 6.124, 3.537], [1.484, 4.564, 1.322], [2.609, 9.386, 0.04], [9.484, 0.43, 1.309], [2.009, 5.619, 5.458], [7.362, 5.035, 9.148], [4.976, 10.329, 1.578], [6.406, 0.42, 7.874], [10.813, 0.47, 3.097], [1.152, 0.278, 0.718], [5.519, 3.07, 10.201], [9.087, 7.033, 9.68], [1.413, 7.947, 6.241], [6.051, 0.949, 3.206], [8.554, 5.136, 3.827], [8.617, 7.548, 2.982], [0.638, 9.025, 1.812], [9.996, 4.569, 9.271], [4.292, 0.793, 9.743], [1.776, 8.544, 8.521], [4.111, 7.499, 9.938], [8.518, 2.902, 10.392]], "Si": [[3.281, 1.732, 5.658], [1.697, 4.109, 5.124], [10.029, 2.903, 9.666], [9.612, 6.45, 3.557], [4.284, 2.113, 10.64], [1.104, 9.843, 0.43], [3.31, 7.932, 0.139], [8.803, 7.941, 8.342], [6.744, 6.78, 6.696], [8.163, 10.995, 0.37], [10.451, 0.829, 7.333], [8.662, 5.517, 9.885], [5.487, 7.575, 4.156], [5.586, 0.694, 1.672], [5.996, 1.983, 4.43], [4.528, 7.942, 8.429]]}}, "structure_relaxed_by_dft": {"cubic_cell_side_angstrom": 11.117, "positions_angstrom": {"Al": [[11.112, 1.378, 1.34], [6.789, 5.057, 4.399], [1.177, 6.317, 1.868], [0.828, 0.158, 4.426], [0.34, 9.44, 8.724], [7.868, 8.982, 2.534], [1.501, 3.797, 10.816], [4.624, 0.085, 8.209], [2.416, 7.2, 4.896], [10.889, 7.183, 6.499], [7.909, 10.79, 8.448], [8.551, 3.417, 3.353], [6.819, 3.397, 9.195]], "B": [[2.194, 7.953, 7.406], [1.372, 3.679, 2.428], [6.777, 1.539, 7.058], [10.519, 2.517, 5.117], [9.61, 11.067, 2.691], [8.551, 3.681, 0.516], [1.093, 8.76, 3.082], [0.158, 5.188, 8.706], [5.102, 9.029, 1.9]], "O": [[8.642, 3.06, 1.673], [6.045, 8.703, 2.966], [8.625, 5.029, 0.32], [2.339, 0.883, 4.659], [4.423, 8.013, 1.354], [6.819, 3.33, 3.902], [7.162, 2.659, 7.685], [9.385, 2.409, 4.438], [8.725, 10.31, 3.303], [0.013, 9.503, 10.409], [8.988, 0.219, 7.204], [4.523, 1.746, 1.106], [10.24, 6.877, 4.954], [1.168, 4.844, 9.478], [7.779, 9.102, 8.614], [0.124, 3.656, 5.227], [5.843, 7.09, 7.974], [2.483, 3.074, 6.102], [1.067, 9.578, 4.144], [7.861, 9.489, 0.867], [6.431, 7.817, 5.449], [0.433, 10.942, 7.864], [10.981, 1.278, 5.768], [4.502, 2.382, 4.755], [10.331, 2.185, 8.265], [3.86, 0.893, 6.879], [2.87, 2.879, 10.591], [6.913, 0.805, 0.737], [8.304, 6.972, 7.133], [2.158, 6.88, 0.571], [11.062, 2.678, 10.859], [0.555, 2.642, 2.363], [6.722, 1.372, 5.707], [8.58, 0.177, 9.97], [2.091, 4.017, 3.526], [3.954, 7.854, 4.462], [1.606, 7.447, 3.277], [10.261, 8.425, 7.752], [3.426, 7.395, 7.297], [10.689, 5.97, 2.464], [6.6, 5.282, 6.085], [0.004, 5.88, 7.613], [4.667, 9.496, 8.254], [5.767, 6.11, 3.528], [1.484, 4.558, 1.329], [2.598, 9.381, 0.037], [9.47, 0.43, 1.315], [2.03, 5.611, 5.446], [7.333, 5.041, 9.135], [4.978, 10.312, 1.556], [6.407, 0.433, 7.873], [10.801, 0.46, 3.109], [1.152, 0.3, 0.729], [5.493, 3.074, 10.164], [9.08, 7.03, 9.671], [1.405, 7.93, 6.235], [6.058, 0.935, 3.188], [8.542, 5.122, 3.822], [8.585, 7.528, 2.976], [0.636, 9.025, 1.814], [9.962, 4.562, 9.248], [4.275, 0.783, 9.734], [1.758, 8.5, 8.528], [4.117, 7.497, 9.926], [8.482, 2.898, 10.363]], "Si": [[3.288, 1.725, 5.652], [1.714, 4.1, 5.125], [9.999, 2.896, 9.645], [9.588, 6.438, 3.55], [4.267, 2.112, 10.623], [1.095, 9.848, 0.437], [3.292, 7.922, 0.132], [8.789, 7.94, 8.336], [6.74, 6.761, 6.684], [8.171, 10.979, 0.359], [10.45, 0.824, 7.319], [8.635, 5.519, 9.871], [5.482, 7.564, 4.142], [5.588, 0.694, 1.653], [5.997, 1.972, 4.411], [4.531, 7.929, 8.415]]}}, "run_times": ["melt and quench on the learned potential PET-MAD-S 1.6 (with VASP's single points, to correct its pressure), 6 runs (98 to 103 atoms): 6,597 to 8,517 s each on 4 vCPUs (AMD EPYC).", "r²SCAN+rVV10 relaxation in VASP, 6 runs (98 to 103 atoms): 211 to 721 s each on 16 vCPUs (AMD EPYC, Intel Xeon).", "r²SCAN response to a field in VASP, 4 runs (98 to 103 atoms): 1,312 to 2,257 s each on 16 vCPUs (AMD EPYC).", "r²SCAN response to a field in VASP (again, by damped steps, as the Born charges had missed their sum rule), 2 runs (98 to 103 atoms): 986 to 1,503 s each on 16 vCPUs (Intel Xeon).", "r²SCAN+rVV10 force constants in VASP, 4 runs (98 to 103 atoms): 525 to 1,121 s each on 16 vCPUs (AMD EPYC, Intel Xeon).", "r²SCAN+rVV10 elastic constants in VASP, 6 runs (98 to 103 atoms): 808 to 967 s each on 16 vCPUs (AMD EPYC, Intel Xeon).", "HSE06 levels in VASP, 4 runs (98 to 103 atoms): 138 to 251 s each on 16 vCPUs (AMD EPYC).", "r²SCAN optical spectrum in VASP, 4 runs (98 to 103 atoms): 638 to 827 s each on 16 vCPUs (AMD EPYC)."]}